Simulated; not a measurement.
{"formula": "Sn2SeS", "space_group": "P2_1/m", "property": "lattice thermal conductivity", "of": {"temperature_K": 300}, "method": {"name": "the phonons' Boltzmann equation with three-phonon, four-phonon and isotope scattering, and wave-like tunnelling between branches, on forces from r²SCAN+rVV10", "program": "The DFT code, phono3py 4.13 and FourPhonon 1.3, with our own scripts for the force constants", "known_error": "In our test of r²SCAN+rVV10 near 300 K on 14 crystals of layers or chains, and none of molecules, it was typically a factor of 1.4 from the measured value, and mostly too high."}, "notes": ["Se and S are ordered here on sites with like surroundings, over which a real sample may mix them at random. The conductivity is the ordered model's. Scattering by disorder is left out, so the disordered alloy's may be several times lower, above all where it mixes unlike masses.", "The conductivity is a mean over directions, for the perfect lattice as it is at 0 K, whether or not that survives to this temperature.", "The force constants were fitted to the forces in 178 randomly displaced supercells, with Born charges found by perturbation theory with r²SCAN.", "Across weak bonds the value is the least sure: in three layered crystals, other random supercells moved it by 11 to 24%, and the ratio of the best direction to the worst by up to 37%.", "The strongest bonds set the cubic forces' share, which says little of a loosely held atom.", "The carriers' medians are weighted by the heat that each mode carries, and that of the free path needn't be the product of the other two. These medians follow whichever modes still carry the heat, so more scattering can raise them.", "The carriers' speed along a direction is only its part that way, and the figures that name no direction are of the mean.", "Branches are counted from the lowest at each wavevector.", "The phonons' mesh has 1,275 wavevectors, and a listed mode's share of the heat is that of all its equivalent wavevectors together. The modes nearest Γ also stand for the longer waves that the mesh misses, so their shares, and those of the lowest frequencies, depend on the mesh.", "Tunnelling between branches is in the conductivity, and is left out of the shares of the heat and of the medians.", "An element's sites are numbered in the order in which the structure lists them.", "Wavevectors q are in the reciprocal axes of the conventional cell.", "The values leave out spin–orbit coupling."], "caution": "The crystal's structure or ground state is in some doubt; see the notes after the results.", "structure": {"cell": {"a": 4.536, "b": 4.039, "c": 11.308, "beta": 90.18}, "sites": [["Sn", "2e", 0.1095, 0.25, 0.3748], ["Sn", "2e", 0.3598, 0.25, 0.8895], ["Se", "2e", 0.4822, 0.25, 0.6506], ["S", "2e", 0.011, 0.25, 0.1445]], "relaxed_in": "r²SCAN+rVV10", "starting_structure": "a calculated one from the Open Quantum Materials Database"}, "values": {"conductivity_W_per_m_K": 1.7, "conductivity_by_axis_W_per_m_K": {"a": 1.3, "b": 3.0, "c": 0.89}, "isotopically_pure_conductivity_W_per_m_K": 1.8, "conductivity_in_100_nm_grains_W_per_m_K": 1.4, "conductivity_by_axis_within_one_100_nm_grain_W_per_m_K": {"a": 1.0, "b": 2.4, "c": 0.67}, "frequency_below_which_heat_is_carried_in_100_nm_grains_cm-1": {"50%": 49, "90%": 155}, "percent_of_heat_by_the_lowest_three_branches_in_100_nm_grains": 45, "lattice_thermal_diffusivity_mm2_per_s": 1.1, "isochoric_heat_capacity_MJ_per_m3_K": 1.54, "heat_carriers": {"median_free_path_nm": 11, "median_speed_km_per_s": 1.5, "median_lifetime_ps": 8.0, "percent_of_heat_capacity_that_carries_half_the_heat": 2.5}, "heat_carriers_along_the_best_direction": {"median_speed_km_per_s": 1.3, "median_lifetime_ps": 7.4, "percent_of_heat_capacity_that_carries_half_the_heat": 2.3}, "heat_carriers_along_the_worst_direction": {"median_speed_km_per_s": 1.1, "median_lifetime_ps": 15, "percent_of_heat_capacity_that_carries_half_the_heat": 0.36}, "frequency_below_which_heat_is_carried_cm-1": {"50%": 42, "90%": 142}, "percent_of_heat_by_frequency_cm-1": {"0 to 25": 29, "25 to 50": 30, "50 to 75": 20, "75 to 100": 9, "100 to 125": 1, "125 to 150": 2, "150 to 175": 3, "175 to 200": 0, "200 to 225": 2, "over 225": 3}, "percent_of_heat_by_branch": {"1": 19, "2": 17, "3": 18, "4": 5, "5": 7, "6": 6, "7 to 24": 28}, "modes_that_carry_the_most_heat": [{"branch": 3, "at": "q = (0, 1/17, 0)", "equivalent_wavevectors": 2, "frequency_cm-1": 18, "speed_km_per_s": 3.6, "lifetime_ps": 77, "percent_of_heat": 3.3}, {"branch": 3, "at": "q = (1/15, 1/17, 0)", "equivalent_wavevectors": 4, "frequency_cm-1": 26, "speed_km_per_s": 3.5, "lifetime_ps": 22, "percent_of_heat": 1.6}, {"branch": 3, "at": "q = (1/15, 0, 0)", "equivalent_wavevectors": 2, "frequency_cm-1": 13, "speed_km_per_s": 2.7, "lifetime_ps": 58, "percent_of_heat": 1.4}, {"branch": 3, "at": "q = (0, 1/17, 1/5)", "equivalent_wavevectors": 4, "frequency_cm-1": 25, "speed_km_per_s": 3.1, "lifetime_ps": 19, "percent_of_heat": 1.2}, {"branch": 2, "at": "q = (0, 1/17, 0)", "equivalent_wavevectors": 2, "frequency_cm-1": 12, "speed_km_per_s": 2.4, "lifetime_ps": 58, "percent_of_heat": 1.1}, {"branch": 2, "at": "q = (1/15, 0, 0)", "equivalent_wavevectors": 2, "frequency_cm-1": 12, "speed_km_per_s": 2.4, "lifetime_ps": 58, "percent_of_heat": 1.1}, {"branch": 1, "at": "q = (0, 0, 1/5)", "equivalent_wavevectors": 2, "frequency_cm-1": 12, "speed_km_per_s": 1.9, "lifetime_ps": 65, "percent_of_heat": 1.0}, {"branch": 3, "at": "q = (0, 0, 1/5)", "equivalent_wavevectors": 2, "frequency_cm-1": 18, "speed_km_per_s": 2.9, "lifetime_ps": 28, "percent_of_heat": 1.0}], "heat_capacity_weighted_anharmonic_linewidth_percent_of_frequency": 2.1, "cubic_forces_at_classical_thermal_displacements_percent_of_harmonic": 23, "four_phonon_percent_of_heat_carrying_phonons_scattering": 13, "tunnelling_percent_of_conductivity": 5}, "ground_state": {"method": "r²SCAN+rVV10", "program": "dft", "energy_above_hull_meV_per_atom": 4, "magnetic_order": "none"}, "notes_on_the_results": {"notes": ["The conductivity would be 17% higher without four-phonon scattering, and 4% lower in the relaxation-time approximation.", "Our own correction for the longest sound waves, which phono3py's mesh samples poorly, gives 9% of the conductivity.", "The grains' walls are taken to scatter every phonon. The conductivity in grains includes 0.09 W/(m K) of tunnelling, which was calculated again with the walls' scattering added to the modes' widths. The values by axis within one grain include tunnelling.", "Tunnelling isn't calculated again for the mean values without four-phonon scattering and with one isotope of each element, but is held at 0.09 W/(m K).", "By the fitted force constants, the lowest optical mode at Γ is 37 cm⁻¹, moving the atoms mostly along a, with 75% of its kinetic energy on Sn (44% on Sn1 and 31% on Sn2) and 20% on Se; and the lowest mode of the waves that double the cell, at q = (0, 0, 1/2), is 24 cm⁻¹, moving the atoms mostly along a, with 74% of its kinetic energy on Sn (45% on Sn2 and 28% on Sn1), 16% on Se and 11% on S. Under 40 cm⁻¹ the fit can be off by tens of cm⁻¹, and can hide a weak instability. A mode can be low because its atoms are heavy, so these shares needn't show which atom is held most loosely.", "A separate calculation of its harmonic spectrum, by frozen waves, found no imaginary mode at its own wavevectors.", "The remaining notes are on the crystal's structure and ground state.", "At its size, the gap in r²SCAN+rVV10 is typically 20 to 40% too narrow, by our tests, and can be under half the real one."]}, "run_times": {"this_property": ["Drawing of randomly displaced supercells: 1 s on 4 vCPUs (AMD EPYC).", "r²SCAN+rVV10 single point, 144 runs: from 4 s (32 atoms, 2×2×2 k-mesh) to 22 s (40 atoms, 18 k-points) on 16 vCPUs, summing to 27 min.", "r²SCAN+rVV10 single point, 38 runs (24 atoms, 12 k-points): 20 to 30 s each on 4 vCPUs (AMD EPYC), summing to 16 min.", "r²SCAN DFPT permittivity and Born charges with their ground state (8 atoms, 100 k-points, 440-point k-mesh for the density and further k-points of its own for the field's response): 2.5 min on 16 vCPUs (AMD EPYC).", "phono3py and FourPhonon, phonon Boltzmann transport with three-phonon scattering and randomly sampled four-phonon processes, after a fit of force constants to given forces (8 atoms, 1,275 three-phonon q-points): 8.7 min on 16 vCPUs (AMD EPYC).", "Together these used 11 vCPU-hours."]}}